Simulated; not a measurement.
{"formula": "LuNbO4", "space_group": "P2/c", "property": "point defect", "of": {"defect": "W on Nb's site"}, "method": {"name": "DD-RSH-CAM supercell at one k-point, with the atoms held where r²SCAN left them after a search in PBEsol, and corrected for its size", "program": "VASP 6.6.1, with our DFT code for the band gap and the permittivities, and pydefect 0.10.1 for the correction", "known_error": "Seventeen donors' levels were 0.19 eV from measured ones on average, but the six deeper than 0.1 eV were 0.4 off and the worst 1.7."}, "notes": ["Charges from +1 to −1 were calculated, in a supercell of 96 atoms whose images lie 10.7 Å apart. There, at one mean-value k-point, away from Γ, VASP relaxed eleven defect structures with PBEsol, and then, with r²SCAN, the best at each charge that the defect held. A relaxation stops, often at its first step in the second functional, once it is predicted to gain under 4 meV more in the first or 8 meV in the second, and that gain is counted. One that runs out of steps may have up to 50 meV left. The size correction (after Kumagai and Oba) uses a static permittivity of 15 to 23 by axis.", "VASP then ran DD-RSH-CAM on four of the defect's structures and on the perfect cell, with the atoms held. Those are the states that were stable in r²SCAN or might become so, with any other spin that lay lowest in PBEsol but that neither of the two could hold, and the hybrid hasn't tested any other charge. The valence-band top is the perfect cell's highest level, moved by r²SCAN's step from its k-point to the true top, and the gap of 6.0 eV is DD-RSH-CAM's by our DFT code. DD-RSH-CAM's share of exact exchange falls from 100% at short range to 21% at long range, which is the inverse of the crystal's electronic permittivity, and is half way between at 0.3 Å. Where a band edge is made of d levels whose shell isn't full, DD-RSH-CAM's gap can be far too wide: by 1 to 3 eV in the monoxides from MnO to NiO (Liu et al., 2020, J. Phys.: Condens. Matter 32, 015502). In our tests it is 0.7 eV too wide in TiO₂, whose shell is empty, and in LiCoO₂, whose cobalt has no moment, it is 6.5 eV where HSE06 gives 4.2.", "Only the nearest neighbours are listed, so longer bonds may be left out.", "Spin–orbit coupling is left out, though it is strong in the 5d shell of W, so any level or spin that involves that shell is less sure.", "The remaining notes are on the crystal's structure and ground state.", "In a wide-gap oxide of Ti, V, Nb, Ta, Mo or W, the gap in r²SCAN is typically 0 to 15% below the measured edge of absorption, by our tests."], "caution": "Some of these results are doubtful; see the notes after them.", "values": {"host_band_gap_eV": 6.02, "stable_charges": [1, 0], "further_charges_may_be_stable": true, "transition_levels": [{"charges": "+1/0", "above_valence_band_eV": 4.03, "below_conduction_band_eV": 1.99}]}, "structure": {"cell": {"a": 5.051, "b": 5.358, "c": 5.246, "beta": 95.29}, "sites": [["Lu", "2e", 0, 0.2409, 0.25], ["Nb", "2f", 0.5, 0.7088, 0.25], ["O", "4g", 0.2503, 0.0744, 0.5891], ["O", "4g", 0.2605, 0.4403, 0.9799]], "relaxed_in": "r²SCAN", "starting_structure": "a calculated one from the Materials Project"}, "ground_state": {"method": "r²SCAN", "program": "our DFT code", "energy_above_hull_meV_per_atom": 0, "magnetic_order": "none"}, "notes_on_the_results": {"notes": ["As the Fermi level rises through the gap, the defect's charge goes from +1 to 0. (+1/0) lies 4.03 eV above the valence-band top and 1.99 eV below the conduction-band bottom. No negative state was found to be stable in the gap (though the crossing (0/−1) lies only 0.28 eV inside the conduction band).", "Counting from the valence-band top, the study from r²SCAN's energies, in HSE06's gap of 5.0 eV, has (+1/0) at 3.72 eV. That puts (+1/0) 1.25 eV below HSE06's conduction-band bottom.", "At a charge of +1, it has 6 O at 1.80 to 2.18 Å, where Nb had 6 O at 1.86 to 2.29 Å. At a charge of 0, with one unpaired electron and 88% of the atoms' spin on one W, it has 6 O at 1.86 to 2.22 Å, where Nb had 6 O at 1.86 to 2.29 Å.", "At a charge of −1, DD-RSH-CAM leaves a force of 1.8 eV/Å, net of any in the perfect cell, on an atom of a localised state that misses being stable by 0.28 eV, so that state might gain up to some tenths of an eV by relaxing.", "Where W has a partly filled d or f shell, its levels are less sure, since its structures and spins come from semilocal functionals, and a hybrid too can misplace such a shell. At a charge of −1 the extra electrons spread widely from each of the search's usual starting structures that settled in PBEsol, whose conduction band lies too low. So four distorted starting structures were relaxed again at a k-point where that band lies 0.09 eV higher. None gave a settled structure with those electrons localised in the gap. A DX centre isn't ruled out.", "These further numbers aren't settled. Another state at a charge of −1 isn't counted, since some of the charge is in a band. If it is counted, then by DD-RSH-CAM's own states, at +1, 0 and −1, (0/−1) lies 0.38 eV below the conduction-band bottom. The energy of so spread an electron depends on the cell. At its one k-point, the perfect crystal's lowest empty level lies 0.00 eV above the conduction-band bottom, and the electron gains up to 0.36 eV by exchange with itself.", "Another form of this crystal is 5 meV per atom lower, so this one may be unstable to a distortion that this supercell can't hold."]}, "run_times": {"this_property": ["Our DFT code, r²SCAN DFPT permittivity and Born charges with their ground state (12 atoms, 72 k-points, further k-points of its own for the field's response): 12 s on 16 vCPUs (AMD EPYC).", "Our DFT code, RPA@r²SCAN dielectric matrix at one q-point with its ground state (12 atoms, 4 k-points, 1,269 empty bands, 150 eV screening cutoff): 16 s on 16 vCPUs (AMD EPYC).", "Our DFT code, DD-RSH-CAM single point (12 atoms, 40 k-points): 34 s on 16 vCPUs (Intel Xeon).", "Our DFT code, DD-RSH-CAM's screened stand-in single point with band energies (12 atoms, 40 k-points, bands at 3 k-points): 67 s on 16 vCPUs (AMD EPYC).", "Our DFT code, r²SCAN single point (12 atoms, 72 k-points): 8 s on 4 vCPUs (Intel Xeon).", "Our DFT code, HSE06 single point with band energies (12 atoms, 40 k-points, bands at 3 k-points): 52 s on 16 vCPUs (AMD EPYC).", "Our DFT code, r²SCAN single point with band energies (12 atoms, 160 k-points, bands at 4 k-points): 13 s on 4 vCPUs (Intel Xeon).", "Our DFT code, r²SCAN DFPT Γ-point phonons, permittivity and Born charges with their ground state (12 atoms, 72 k-points, further k-points of its own for the field's response): 25 s on 16 vCPUs (AMD EPYC).", "pydefect, finite-size charge corrections, 15 runs: 2 s each on 4 vCPUs, summing to 30 s.", "Its runs, timed or not, include those on the perfect crystal, and the semilocal search for the defect's structures."]}}